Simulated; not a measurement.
{"formula": "Y2Zn5Ga3", "space_group": "P-4m2", "property": "electric field gradients and quadrupole couplings", "method": {"name": "r²SCAN", "program": "dft", "known_error": "In our tests on 74 crystals, 83 quadrupole couplings of various elements lay typically 10% from the measured ones, and within 25% four times in five, though small ones can be far off."}, "notes": ["The gradients are for atoms at rest. Vzz is the tensor's principal value of largest size. A coupling is the size of eQVzz/h, for the isotope's tabulated quadrupole moment Q (Stone, IAEA, INDC(NDS)-0833, 2021). A site's number counts its element's sites in the structure's order.", "At Y, Zn1, Zn2, Zn3 and Zn4, a coarser mesh of k-points may change the gradient by up to a quarter, or by 0.04 × 10²¹ V/m² where it is small."], "values": {"sites": {"Y": {"Vzz_1e21_V_per_m2": 4.4, "asymmetry": 0.22}, "Zn1": {"Vzz_1e21_V_per_m2": -2.37, "asymmetry": 0.0, "isotope": "67Zn", "quadrupole_coupling_size_MHz": 6.99, "highest_NQR_line_MHz": 2.1}, "Zn2": {"Vzz_1e21_V_per_m2": -2.53, "asymmetry": 0.0, "isotope": "67Zn", "quadrupole_coupling_size_MHz": 7.45, "highest_NQR_line_MHz": 2.23}, "Zn3": {"Vzz_1e21_V_per_m2": -3.47, "asymmetry": 0.0, "isotope": "67Zn", "quadrupole_coupling_size_MHz": 10.2, "highest_NQR_line_MHz": 3.07}, "Zn4": {"Vzz_1e21_V_per_m2": 0.73, "asymmetry": 0.51, "isotope": "67Zn", "quadrupole_coupling_size_MHz": 2.15, "highest_NQR_line_MHz": 0.616}, "Ga1": {"Vzz_1e21_V_per_m2": -3.44, "asymmetry": 0.0, "Vzz_axis": "along c", "isotope": "69Ga", "quadrupole_coupling_size_MHz": 14.2, "highest_NQR_line_MHz": 7.11}, "Ga2": {"Vzz_1e21_V_per_m2": 1.54, "asymmetry": 0.37, "Vzz_axis": "at right angles to c", "isotope": "69Ga", "quadrupole_coupling_size_MHz": 6.39, "highest_NQR_line_MHz": 3.27}}}, "structure": {"cell": {"a": 4.102, "c": 10.644}, "sites": [["Y", "2g", 0, 0.5, 0.2465], ["Zn", "1a", 0, 0, 0], ["Zn", "1b", 0.5, 0.5, 0], ["Zn", "1c", 0.5, 0.5, 0.5], ["Zn", "2g", 0, 0.5, 0.8686], ["Ga", "1d", 0, 0, 0.5], ["Ga", "2g", 0, 0.5, 0.6441]], "relaxed_in": "r²SCAN", "starting_structure": "a calculated one from the Alexandria database"}, "ground_state": {"method": "r²SCAN", "program": "dft", "energy_above_hull_meV_per_atom": 42, "magnetic_order": "none"}, "notes_on_the_results": {"notes": ["By Löwdin's projections, Ga1's p orbital along the axis of Vzz holds 0.83 electrons, and the two across it 0.82 each on average; Ga2's p orbital along the axis of Vzz holds 0.84 electrons, and the two across it 1.01 each on average. These counts move charge from anions to cations, so they compare only between sites with like neighbours, and to about 0.03 electron. In our tests an imbalance of under 0.2 electron followed the gradient poorly.", "The remaining notes are on the crystal's structure and ground state.", "Another structure of this formula, one from Alexandria in space group Ibam, lies 36 meV per atom below the crystal."]}, "run_times": {"this_property": ["r²SCAN single point with electric field gradients (10 atoms, 2,250 k-points): 23 s on 16 vCPUs (AMD EPYC).", "r²SCAN single point with electric field gradients (10 atoms, 968 k-points): 37 s on 4 vCPUs (AMD EPYC).", "r²SCAN single point (10 atoms, 486 k-points): 57 s on 4 vCPUs (Intel Xeon).", "Together these used 12 vCPU-minutes."]}}